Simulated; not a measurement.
{"formula": "Na2S2", "space_group": "P6_3/mmc", "property": "electric field gradients and quadrupole couplings", "method": {"name": "r²SCAN", "program": "dft", "known_error": "In our tests on 74 crystals, 83 quadrupole couplings of various elements lay typically 10% from the measured ones, and within 25% four times in five, though small ones can be far off."}, "notes": ["The gradients are for atoms at rest. Vzz is the tensor's principal value of largest size. A coupling is the size of eQVzz/h, for the isotope's tabulated quadrupole moment Q (Stone, IAEA, INDC(NDS)-0833, 2021). A site's number counts its element's sites in the structure's order.", "The remaining notes are on the crystal's structure and ground state.", "The gap in r²SCAN is typically 20 to 30% too narrow, by our tests."], "values": {"sites": {"Na1": {"Vzz_1e21_V_per_m2": 0.194, "asymmetry": 0.0, "Vzz_axis": "along c", "isotope": "23Na", "quadrupole_coupling_size_MHz": 0.489, "highest_NQR_line_MHz": 0.245}, "Na2": {"Vzz_1e21_V_per_m2": 0.014, "asymmetry": 0.0, "Vzz_axis": "along c", "isotope": "23Na", "quadrupole_coupling_size_MHz": 0.036, "highest_NQR_line_MHz": 0.018}, "S": {"Vzz_1e21_V_per_m2": 28.6, "asymmetry": 0.0, "isotope": "33S", "quadrupole_coupling_size_MHz": 47.9, "highest_NQR_line_MHz": 24.0}}}, "structure": {"cell": {"a": 4.457, "c": 10.214}, "sites": [["Na", "2a", 0, 0, 0], ["Na", "2c", "1/3", "2/3", 0.25], ["S", "4f", "1/3", "2/3", 0.6443]], "relaxed_in": "r²SCAN", "starting_structure": "a calculated one from the Materials Project"}, "ground_state": {"method": "r²SCAN", "program": "dft", "energy_above_hull_meV_per_atom": 0, "magnetic_order": "none"}, "run_times": {"this_property": ["r²SCAN single point with electric field gradients (8 atoms, 324 k-points): 4 s on 4 vCPUs (AMD EPYC)."]}}